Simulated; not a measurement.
{"formula": "SrNb2O6", "space_group": "Pbam", "property": "band gap under pressure", "method": {"name": "r²SCAN, from cells of slightly less and more volume with the shape and atoms relaxed, at 0 K", "program": "dft", "known_error": "In our tests of r²SCAN on nine mostly stiff crystals without moments, the gap's dE/d ln V was on average 1.0 eV from the measured one and its dE/dP 7 meV per GPa, though a soft crystal's error per GPa can be many times that."}, "notes": ["The remaining notes are on the crystal's structure and ground state.", "In a wide-gap oxide of Ti, V, Nb, Ta, Mo or W, the gap in r²SCAN is typically 0 to 15% below the measured edge of absorption, by our tests."], "caution": "Some of these results are doubtful; see the notes after them.", "values": {"gap_slope_with_pressure_meV_per_GPa": 12.6, "gap_slope_with_log_volume_eV": -1.45, "least_direct_gap_slope_with_log_volume_eV": 0.91, "hydrostatic_bulk_modulus_GPa": 115}, "structure": {"cell": {"a": 5.862, "b": 10.669, "c": 3.847}, "sites": [["Sr", "2a", 0, 0, 0], ["Nb", "4h", 0.0452, 0.3519, 0.5], ["O", "4g", 0.1023, 0.3606, 0], ["O", "4h", 0.1031, 0.8024, 0.5], ["O", "4h", 0.2102, 0.54, 0.5]], "relaxed_in": "r²SCAN", "starting_structure": "a guess, made by putting other elements into another crystal's structure, and relaxing or resizing it with learned potentials"}, "ground_state": {"method": "r²SCAN", "program": "dft", "energy_above_hull_meV_per_atom": 22, "band_gap_eV": 3.12, "magnetic_order": "none"}, "notes_on_the_results": {"notes": ["With 2% less and more volume (steps of 0.02 in ln V), and the shape and atoms relaxed, the pressure changes by +2.42 and −2.19 GPa, which is a bulk modulus of 115 GPa. Each 1% of volume changes a by 0.04%, b by 0.78% and c by 0.18%.", "The r²SCAN gap changes by +32 meV when squeezed and by −26 meV when stretched, so dE/d ln V is −1.45 eV and dE/dP is 12.6 meV per GPa.", "The least direct gap changes by −20 meV when squeezed and by +17 meV when stretched, so its dE/d ln V is 0.91 eV and its dE/dP is −7.9 meV per GPa.", "A slope of under 1 eV in the volume is within the method's error, so even its sign is unsure.", "The remaining notes are on the crystal's structure and ground state.", "The crystal lies 22 meV per atom above another structure of this formula, a measured one (COD 1530911) in space group P2_1/c."]}, "run_times": {"this_property": ["r²SCAN relaxation in a fixed cell, 8 runs (18 atoms, 160 k-points): from 8 s (1 step) to 21 s (6 steps) on 16 vCPUs (AMD EPYC), summing to 2.0 min.", "r²SCAN single point with band energies, 3 runs (18 atoms, 40 k-points, bands at 36 k-points): 15 to 16 s each on 4 vCPUs (AMD EPYC), summing to 46 s.", "Together these used 36 vCPU-minutes."]}}